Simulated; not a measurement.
{"formula": "BaBiVO5", "space_group": "P-1", "property": "Seebeck coefficient against doping and temperature", "of": {"carriers": "electrons"}, "method": {"name": "Boltzmann equation at a constant relaxation time, on HSE06's bands with spin–orbit coupling, as our own script fitted them to its levels and r²SCAN's", "program": "The DFT code and BoltzTraP2 26.3.1", "known_error": "In our only tests with gaps over 1 eV in r²SCAN, on three oxides and TiCoSb, whose gaps reach 2.2 eV, it fell short of all 14 measured coefficients, typically by a third."}, "notes": ["BoltzTraP2 interpolated the bands from 294 k-points that symmetry leaves distinct, and misses further points near the edges by about 1 meV.", "Each mass is that of one parabolic band with as many electrons and the same conductivity or Seebeck coefficient.", "The values without an axis are for grains of all orientations side by side. In so low a symmetry the axes are the conductivity's principal ones, which are found anew at each doping and temperature.", "While one sign of carrier conducts, the coefficient depends on how the relaxation time changes with energy, and not on its length. The second set of values has scattering in proportion to the density of states, which in doped crystals missed measurements by more, nearly always falling short, and sometimes had the wrong sign.", "The highest power factor is sought among the dopings of 10¹⁷ to 10²¹ per cm³ that give the coefficient the carriers' own sign, and leave the Fermi level within 0.5 eV of the gap.", "Doping only moves the Fermi level in the static crystal's bands, which is crude at 10²¹ per cm³. Phonon drag and polarons are left out, and whether the crystal can be so doped or so heated isn't calculated.", "The remaining notes are on the crystal's structure and ground state.", "With spin–orbit coupling a gap in r²SCAN is usually too narrow, so it needn't be nearer the real one than the gap without."], "values": {"net_doping_per_cm3": [1e+18, 1e+19, 1e+20, 1e+21], "seebeck_coefficient_microvolt_per_K": {"300 K": [-658, -460, -266, -97], "600 K": [-730, -532, -334, -140], "900 K": [-757, -559, -360, -159]}, "seebeck_coefficient_with_scattering_by_density_of_states_microvolt_per_K": {"300 K": [-594, -396, -205, -58], "600 K": [-688, -490, -294, -114], "900 K": [-734, -536, -338, -147]}, "seebeck_coefficient_by_axis_microvolt_per_K": {"best conducting": {"300 K": [-650, -452, -258, -100], "600 K": [-731, -533, -336, -146], "900 K": [-761, -563, -365, -164]}, "second": {"300 K": [-672, -474, -280, -101], "600 K": [-736, -537, -339, -139], "900 K": [-758, -560, -361, -159]}, "third": {"300 K": [-656, -458, -263, -87], "600 K": [-721, -522, -324, -126], "900 K": [-746, -548, -349, -147]}}, "conductivity_over_relaxation_time_1e18_per_ohm_m_s": {"300 K": [0.011, 0.11, 1.1, 8.9], "600 K": [0.0084, 0.084, 0.82, 7.1], "900 K": [0.0065, 0.065, 0.64, 5.7]}, "conductivity_over_relaxation_time_by_axis_1e18_per_ohm_m_s": {"best conducting": {"300 K": [0.016, 0.16, 1.5, 12], "600 K": [0.011, 0.11, 1.1, 9.9], "900 K": [0.0091, 0.091, 0.9, 8.0]}, "second": {"300 K": [0.01, 0.1, 1.0, 8.8], "600 K": [0.0082, 0.082, 0.81, 7.0], "900 K": [0.0065, 0.065, 0.64, 5.6]}, "third": {"300 K": [0.0076, 0.076, 0.74, 5.8], "600 K": [0.0054, 0.054, 0.53, 4.3], "900 K": [0.004, 0.04, 0.39, 3.3]}}, "fermi_level_above_the_conduction_band_bottom_eV": {"300 K": [-0.13, -0.08, -0.01, 0.08], "600 K": [-0.33, -0.21, -0.09, 0.05], "900 K": [-0.54, -0.37, -0.19, 0.01]}, "conductivity_mass_in_electron_masses": {"300 K": [2.5, 2.5, 2.6, 3.2], "600 K": [3.4, 3.4, 3.4, 4.0], "900 K": [4.3, 4.3, 4.4, 5.0]}, "seebeck_mass_in_electron_masses": {"300 K": [3.6, 3.6, 3.6, 3.5], "600 K": [3.1, 3.1, 3.1, 2.8], "900 K": [2.6, 2.6, 2.5, 2.2]}, "highest_power_factor_over_relaxation_time_1e10_W_per_m_K2_s": {"300 K": 10, "600 K": 15, "900 K": 15}, "doping_at_that_power_factor_per_cm3": {"300 K": 4e+20, "600 K": 6e+20, "900 K": 7e+20}, "seebeck_coefficient_at_that_power_factor_microvolt_per_K": {"300 K": -159, "600 K": -185, "900 K": -193}, "gap_of_these_bands_eV": 4.0}, "structure": {"cell": {"a": 6.182, "b": 7.26, "c": 7.247, "alpha": 106.83, "beta": 101.57, "gamma": 109.85}, "sites": [["Ba", "2i", 0.1899, 0.3349, 0.1258], ["Bi", "2i", 0.3939, 0.9572, 0.7473], ["V", "2i", 0.1756, 0.3571, 0.652], ["O", "2i", 0.0369, 0.1827, 0.4018], ["O", "2i", 0.0339, 0.6413, 0.2328], ["O", "2i", 0.2737, 0.9685, 0.9989], ["O", "2i", 0.3432, 0.6066, 0.6607], ["O", "2i", 0.3814, 0.2949, 0.7927]], "relaxed_in": "r²SCAN", "starting_structure": "a guess, made by putting other elements into another crystal's structure, and relaxing or resizing it with learned potentials"}, "ground_state": {"method": "r²SCAN", "program": "dft", "energy_above_hull_meV_per_atom": 0, "magnetic_order": "none"}, "notes_on_the_results": {"notes": ["The bands are r²SCAN's, corrected by a fit to HSE06's own levels at 40 k-points. Near the edges the fit misses a point that is left out of it by about 4 meV, on average.", "The bands have a gap of 4.00 eV, against a gap of 3.19 eV in r²SCAN with spin–orbit coupling.", "Within 0.3 eV of their bottom, the conduction bands have minima at a point near k = (−0.33, 0.23, 0.17) (2 valleys) and at the zone-boundary point k = (0, 0.5, 0) (one valley, 0.30 eV higher). Here k is in the reciprocal axes of the conventional cell. Valleys with a barrier of under 15 meV between them count as one.", "The remaining notes are on the crystal's structure and ground state.", "Without spin–orbit coupling, a wide gap in r²SCAN of an oxide of Bi is typically within about 10% of the measured edge of absorption."]}, "run_times": {"this_property": ["r²SCAN+SOC single point with band energies, 6 runs (16 atoms, 36 k-points): from 18 s (bands at 10 k-points) to 45 s (bands at 84 k-points) on 16 vCPUs (AMD EPYC), summing to 3.4 min.", "Gaussian-process model of a hybrid's correction to the bands, 3 runs: 1 to 2 s each on 4 vCPUs (AMD EPYC), summing to 5 s.", "HSE06+SOC single point with band energies, 2 runs (16 atoms, 18 k-points, light settings): 2.0 min (bands at 12 k-points) and 2.4 min (bands at 18 k-points) on 16 vCPUs.", "BoltzTraP2, band interpolation and Boltzmann transport (16 atoms, 11 bands, 294 irreducible k-points): 4 s on 4 vCPUs (AMD EPYC).", "BoltzTraP2, band interpolation and search for valleys (16 atoms, 11 bands, 294 irreducible k-points): 3 s on 4 vCPUs (AMD EPYC).", "Together these used 2.1 vCPU-hours."]}}